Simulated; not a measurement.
{"formula": "Sc5Hf3N8", "space_group": "R-3m", "property": "Raman spectrum", "method": {"name": "harmonic modes at Γ, from force constants by perturbation theory in r²SCAN", "program": "The DFT code, with our own scripts for the modes and their symmetries", "known_error": "In our tests on 8 metals, half of 23 measured Raman lines were met within 2.1%, but three were 13 to 15% off."}, "notes": ["Only a few kinds of bond are examined in naming a mode's motion, so it may also stretch others.", "The lines' areas aren't calculated.", "The k-points can move a metal's low modes far: in our tests a denser mesh raised one by half in one metal, and made a large imaginary one real in another.", "The values leave out spin–orbit coupling."], "caution": "Some of these results are doubtful; see the notes after them.", "structure": {"cell": {"a": 6.371, "c": 15.608}, "sites": [["Sc", "3a", 0, 0, 0], ["Sc", "3b", 0, 0, 0.5], ["Sc", "9d", 0.5, 0, 0.5], ["Hf", "9e", 0.5, 0, 0], ["N", "6c", 0, 0, 0.2516], ["N", "18h", 0.1652, 0.8348, 0.5848]], "relaxed_in": "r²SCAN", "starting_structure": "a calculated one from the Alexandria database"}, "values": {"lines_allowed_by_symmetry": 7, "strongest_line_cm-1": null, "strongest_line_percent_of_area": null, "strongest_line_efficiency_1e-9_per_cm_per_sr": null, "total_efficiency_1e-9_per_cm_per_sr": null, "lines": [{"frequency_cm-1": 479, "symmetry": "Eg", "kinetic_energy_and_motion": "N 100%; stretches Sc–N"}, {"frequency_cm-1": 502, "symmetry": "Eg", "kinetic_energy_and_motion": "N 100%; stretches Hf–N and Sc–N"}, {"frequency_cm-1": 512, "symmetry": "A1g", "kinetic_energy_and_motion": "N 100%; stretches Hf–N and Sc–N"}, {"frequency_cm-1": 513, "symmetry": "Eg", "kinetic_energy_and_motion": "N 100%; stretches Hf–N and Sc–N"}, {"frequency_cm-1": 603, "symmetry": "A1g", "kinetic_energy_and_motion": "N 100%; stretches Sc–N"}, {"frequency_cm-1": 618, "symmetry": "Eg", "kinetic_energy_and_motion": "N 100%; stretches Hf–N and Sc–N"}, {"frequency_cm-1": 618, "symmetry": "A1g", "kinetic_energy_and_motion": "N 100%; stretches Hf–N and Sc–N"}], "optical_modes_by_where_symmetry_allows_them": {"Raman": "3A1g + 4Eg", "infrared": "8A2u + 11Eu", "neither Raman nor infrared": "3A1u + A2g"}}, "ground_state": {"method": "r²SCAN", "program": "dft", "energy_above_hull_meV_per_atom": 0, "magnetic_order": "none"}, "notes_on_the_results": {"notes": ["In r²SCAN the crystal has no gap, so any laser would be in resonance.", "A separate calculation of its harmonic spectrum, by frozen waves, found no imaginary mode at its own wavevectors."]}, "run_times": {"this_property": ["r²SCAN DFPT Γ-point phonons with their ground state (16 atoms, 8×8×8 k-mesh): 46 min on 16 vCPUs (Intel Xeon)."]}}